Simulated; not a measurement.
{"formula": "Ti3Bi2", "space_group": "R-3m", "property": "surface energy and work function", "of": {"face": "(0 0 0 1)", "termination": "half a plane of Bi, with Bi at 2.07 Å beneath it as cut"}, "method": {"name": "r²SCAN on a slab", "program": "dft"}, "notes": ["The cut leaves half of one plane on each side, and a face that ends in a whole plane can have very different values.", "The cut breaks 19.4 Ti–Bi (2.89 to 2.96 Å) bonds per nm², for the two new faces together.", "The slab is bare and stoichiometric. A learned potential (PET-OMat) chose its cut and starting positions, from which r²SCAN relaxed it.", "The values leave out spin–orbit coupling."], "caution": "Some of these results are doubtful; see the notes after them.", "structure": {"cell": {"a": 5.98, "c": 20.895}, "sites": [["Ti", "18h", 0.1644, 0.8356, 0.2196], ["Bi", "6c", 0, 0, 0.0991], ["Bi", "6c", 0, 0, 0.3332]], "relaxed_in": "r²SCAN", "starting_structure": "a calculated one, made by putting other elements into a structure from the Materials Project or the Crystallography Open Database and relaxing it with the learned potential PET-OMat", "slab": {"atoms": 40, "thickness_A": 13.9, "surface_cell": {"a": 5.94, "b": 10.42, "gamma": 90.0}}}, "values": {"surface_energy_J_per_m2": null, "work_function_eV": null}, "ground_state": {"method": "r²SCAN", "program": "dft", "energy_above_hull_meV_per_atom": 20, "magnetic_order": "antiferromagnetic"}, "notes_on_the_results": {"notes": ["The slab, or the cell that it's set against, may not have kept the crystal's state of spins and orbitals. So its figures are unreliable, and none is given as a value.", "The remaining notes are on the crystal's structure and ground state.", "Only some starts reach its moments, and DFT often gives such a metal moments that the real one lacks, so this one's may not be real.", "In its magnetic order, a distortion strains the crystal by up to 1.0% and shifts atoms by up to 0.08 Å, which is averaged out in the structure that is given."], "on_the_method": {"known_error": "None applies, since it gives no value."}}, "run_times": {"this_property": ["The learned potential PET-OMat, first guess at the structure, which DFT may not use (10 atoms): 8 s on 4 vCPUs (Intel Xeon).", "The learned potential PET-OMat, screening and relaxations of candidate slabs, 3 runs (at most 96 atoms): from 30 s (1 face) to 2.3 min (12 faces) on 16 vCPUs (Intel Xeon), summing to 3.4 min.", "r²SCAN relaxation in a fixed cell, 4 runs (spin-polarised, cell with vacuum): from 4.3 min (20 atoms, 49 k-points, 5 steps) to 14 min (30 atoms, 35 k-points, 9 steps) on 16 vCPUs, summing to 30 min.", "r²SCAN single point, 3 runs (spin-polarised, cell with vacuum): from 11 s (40 atoms, 60 k-points) to 16 s (30 atoms, 70 k-points) on one H100 GPU, summing to 38 s.", "r²SCAN single point, 2 runs (10 atoms, spin-polarised): 3.7 min (10×10×10 k-mesh) and 9.7 min (910 k-points) on 4 vCPUs (Intel Xeon 6975P-C).", "r²SCAN single point, 3 runs (spin-polarised): from 2.1 min (20 atoms, 600 k-points) to 3.1 min (10 atoms, 980 k-points) on 16 vCPUs, summing to 8.1 min.", "Together these used 12 vCPU-hours and 38 s of an H100.", "These runs were for 4 cuts of its faces together."]}}